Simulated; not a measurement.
{"formula": "Cu2As2O7", "space_group": "C2/m", "property": "orbital make-up of the electronic states", "method": {"name": "r²SCAN, with Löwdin's projections of the states", "program": "our DFT code", "known_error": "In our tests on 61 crystals, our DFT code and VASP agreed within 0.05 eV on a centre and 1 point on a share nine times in ten, but another choice of orbitals often changes a share by 10 to 60% of itself, and typically moves a centre by 0.1 eV, or by 0.3 for an early metal's d and 0.7 for a metal's p."}, "notes": ["Our DFT code projects the states on free atoms' orbitals, made orthogonal by Löwdin's method, and our own script averages over energy, so counts and shares are approximate.", "A shell's centre is the mean energy of the middle 80% of its filled states, over all its element's atoms, and its marks are the means around their 10% and 90% points. Its count includes its share of the bonds, so a formally empty shell has one too.", "What a shell has below the lowest energy that is counted, as in the 2s bands of N, O and F, is left out, so its count can be short.", "Energies are from the valence-band top, and states are counted down to −12 eV, or −17 for As 4s. A shell may have gaps between its marks, so its centre is a mean and needn't be a level. Weight in a distant band can pull a mark far out, and the centre too.", "The shares of the highest filled and the lowest empty state are means over any states that are degenerate with them. Those within 0.3 eV can differ, since a flatter band nearby can outweigh that state.", "The rest of the states lies in shells that aren't named, such as most elements' outer s, or in no orbital, as between the atoms. Most metals' empty p shells aren't projected on, so their neighbours' counts and shares take in part of that weight.", "The remaining notes are on the crystal's structure and ground state.", "A real form can lie above another if it is made at high pressure or temperature. DFT can also misrank two forms, as r²SCAN puts rutile above anatase, and hcp Co above bcc.", "r²SCAN can choose the wrong magnetic order, or give one to a crystal that really has none."], "caution": "The crystal's structure or ground state is in some doubt; see the notes after the results.", "structure": {"cell": {"a": 7.231, "b": 8.247, "c": 4.89, "beta": 111.35}, "sites": [["Cu", "4g", 0, 0.3136, 0], ["As", "4i", 0.2061, 0, 0.4049], ["O", "2c", 0, 0, 0.5], ["O", "4i", 0.3982, 0, 0.7334], ["O", "8j", 0.2072, 0.1676, 0.2158]], "relaxed_in": "r²SCAN", "starting_structure": "a measured one from the Crystallography Open Database"}, "values": {"filled_shells": {"Cu 3d": {"electrons_per_atom": 9.2, "centre_eV": -1.78, "lower_mark_eV": -4.4, "upper_mark_eV": -0.5}, "As 4s": {"electrons_per_atom": 0.5, "centre_eV": -9.72, "lower_mark_eV": -11.3, "upper_mark_eV": -5.1}, "As 4p": {"electrons_per_atom": 1.2, "centre_eV": -5.8, "lower_mark_eV": -8.7, "upper_mark_eV": -2.5}, "O 2p": {"electrons_per_atom": 5.0, "centre_eV": -3.49, "lower_mark_eV": -7.2, "upper_mark_eV": -0.9}}, "shares_within_0.3_eV_of_the_valence_band_top_percent": {"Cu 3d": 58, "O 2p": 38, "As 4p": 1, "the rest": 4}, "shares_within_0.3_eV_of_the_conduction_band_bottom_percent": {"Cu 3d": 66, "O 2p": 27, "As 4p": 2, "As 4s": 1, "the rest": 5}, "shares_of_the_highest_filled_state_percent": {"Cu 3d": 64, "O 2p": 32, "the rest": 3}, "shares_of_the_lowest_empty_state_percent": {"Cu 3d": 68, "O 2p": 24, "As 4p": 2, "As 4s": 1, "the rest": 5}}, "ground_state": {"method": "r²SCAN", "program": "our DFT code", "energy_above_hull_meV_per_atom": 12, "magnetic_order": "antiferromagnetic"}, "notes_on_the_results": {"notes": ["The remaining notes are on the crystal's structure and ground state.", "Another structure of this formula, a measured one (COD 4505377) in space group C2/c, lies 10 meV per atom below the crystal.", "Without a U, the gap in r²SCAN of a compound with moments on an open d shell can be several times too narrow."]}, "run_times": {"this_property": ["Our DFT code, r²SCAN single point with density of states (22 atoms, 72 k-points, 756-point k-mesh for the density of states, spin-polarised): 60 s on 16 vCPUs (AMD EPYC)."]}}